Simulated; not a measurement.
{"formula": "BiB3O6", "space_group": "Pca2_1", "property": "lattice thermal conductivity", "of": {"temperature_K": 300}, "method": {"name": "the phonons' Boltzmann equation with three-phonon, four-phonon and isotope scattering, and wave-like tunnelling between branches, on forces from r²SCAN", "program": "The DFT code, phono3py 4.13 and FourPhonon 1.3, with our own scripts for the force constants", "known_error": "In our test of r²SCAN near 300 K on 44 crystals that are bonded in three dimensions, it lay typically 13% above single crystals' measured values and 50% above polycrystals', and one in ten was off by a factor of 2."}, "notes": ["The crystal is taken as perfectly ordered, and any mixing of its elements on one kind of site, as in a solid solution, would usually lower the conductivity, and greatly if their masses differ widely.", "The conductivity is a mean over directions, for the perfect lattice as it is at 0 K, whether or not that survives to this temperature.", "The force constants were fitted to the forces in 70 randomly displaced supercells, with Born charges found by perturbation theory with r²SCAN.", "The strongest bonds set the cubic forces' share, which says little of a loosely held atom.", "The carriers' medians are weighted by the heat that each mode carries, and that of the free path needn't be the product of the other two. These medians follow whichever modes still carry the heat, so more scattering can raise them.", "Branches are counted from the lowest at each wavevector.", "The phonons' mesh has 105 wavevectors, and a listed mode's share of the heat is that of all its equivalent wavevectors together. The modes nearest Γ also stand for the longer waves that the mesh misses, so their shares, and those of the lowest frequencies, depend on the mesh.", "Tunnelling between branches is in the conductivity, and is left out of the shares of the heat and of the medians.", "Wavevectors q are in the reciprocal axes of the conventional cell.", "The vibrations are calculated without spin–orbit coupling, which can shift them with such heavy atoms.", "The remaining notes are on the crystal's structure and ground state.", "With spin–orbit coupling a gap in r²SCAN is usually too narrow, so it needn't be nearer the real one than the gap without."], "values": {"conductivity_W_per_m_K": 5.1, "conductivity_by_axis_W_per_m_K": {"a": 3.7, "b": 4.8, "c": 6.9}, "isotopically_pure_conductivity_W_per_m_K": 5.2, "conductivity_in_100_nm_grains_W_per_m_K": 4.1, "conductivity_by_axis_within_one_100_nm_grain_W_per_m_K": {"a": 2.6, "b": 4.1, "c": 5.6}, "frequency_below_which_heat_is_carried_in_100_nm_grains_cm-1": {"50%": 167, "90%": 500}, "percent_of_heat_by_the_lowest_three_branches_in_100_nm_grains": 19, "lattice_thermal_diffusivity_mm2_per_s": 2.0, "isochoric_heat_capacity_MJ_per_m3_K": 2.53, "heat_carriers": {"median_free_path_nm": 11, "median_speed_km_per_s": 2.3, "median_lifetime_ps": 7.3, "percent_of_heat_capacity_that_carries_half_the_heat": 3.4}, "frequency_below_which_heat_is_carried_cm-1": {"50%": 97, "90%": 449}, "percent_of_heat_by_frequency_cm-1": {"0 to 100": 51, "100 to 200": 14, "200 to 300": 15, "300 to 400": 7, "400 to 500": 4, "500 to 600": 3, "over 600": 5}, "percent_of_heat_by_branch": {"1": 12, "2": 12, "3": 4, "4": 3, "5": 2, "6": 7, "7 to 120": 60}, "modes_that_carry_the_most_heat": [{"branch": 2, "at": "q = (1/3, 0, 0)", "equivalent_wavevectors": 2, "frequency_cm-1": 24, "speed_km_per_s": 3.6, "lifetime_ps": 130, "percent_of_heat": 6.2}, {"branch": 1, "at": "q = (1/3, 0, 1/7)", "equivalent_wavevectors": 4, "frequency_cm-1": 43, "speed_km_per_s": 2.8, "lifetime_ps": 31, "percent_of_heat": 3.9}, {"branch": 8, "at": "q = (0, 1/5, 0)", "equivalent_wavevectors": 2, "frequency_cm-1": 88, "speed_km_per_s": 3.5, "lifetime_ps": 20, "percent_of_heat": 3.4}, {"branch": 1, "at": "q = (0, 0, 1/7)", "equivalent_wavevectors": 2, "frequency_cm-1": 40, "speed_km_per_s": 3.2, "lifetime_ps": 29, "percent_of_heat": 2.8}, {"branch": 1, "at": "q = (1/3, 0, 0)", "equivalent_wavevectors": 2, "frequency_cm-1": 22, "speed_km_per_s": 3.4, "lifetime_ps": 55, "percent_of_heat": 2.5}, {"branch": 2, "at": "q = (0, 0, 1/7)", "equivalent_wavevectors": 2, "frequency_cm-1": 41, "speed_km_per_s": 2.9, "lifetime_ps": 30, "percent_of_heat": 2.4}, {"branch": 6, "at": "q = (0, 0, 1/7)", "equivalent_wavevectors": 2, "frequency_cm-1": 71, "speed_km_per_s": 3.9, "lifetime_ps": 16, "percent_of_heat": 2.3}, {"branch": 6, "at": "q = (1/3, 0, 1/7)", "equivalent_wavevectors": 4, "frequency_cm-1": 70, "speed_km_per_s": 2.7, "lifetime_ps": 15, "percent_of_heat": 1.7}], "heat_capacity_weighted_anharmonic_linewidth_percent_of_frequency": 1.1, "cubic_forces_at_classical_thermal_displacements_percent_of_harmonic": 10, "four_phonon_percent_of_heat_carrying_phonons_scattering": 7, "tunnelling_percent_of_conductivity": 10}, "structure": {"cell": {"a": 18.464, "b": 4.461, "c": 4.288}, "sites": [["Bi", "4a", 0.1622, 0.1548, 0], ["B", "4a", 0.0016, 0.8245, 0.0808], ["B", "4a", 0.0723, 0.6717, 0.5529], ["B", "4a", 0.2128, 0.634, 0.5298], ["O", "4a", 0.0181, 0.8722, 0.7263], ["O", "4a", 0.0602, 0.3617, 0.628], ["O", "4a", 0.0679, 0.7365, 0.2231], ["O", "4a", 0.1458, 0.7572, 0.6621], ["O", "4a", 0.2116, 0.3093, 0.5374], ["O", "4a", 0.2244, 0.7466, 0.2114]], "relaxed_in": "r²SCAN", "starting_structure": "a calculated one from the Materials Project"}, "ground_state": {"method": "r²SCAN", "program": "dft", "energy_above_hull_meV_per_atom": 0, "magnetic_order": "none"}, "notes_on_the_results": {"notes": ["The conductivity would be 8% higher without four-phonon scattering, and 1% lower in the relaxation-time approximation.", "Our own correction for the longest sound waves, which phono3py's mesh samples poorly, gives 6% of the conductivity.", "The grains' walls are taken to scatter every phonon. The conductivity in grains includes 0.54 W/(m K) of tunnelling, which was calculated again with the walls' scattering added to the modes' widths. The values by axis within one grain include tunnelling.", "Tunnelling isn't calculated again for the mean values without four-phonon scattering and with one isotope of each element, but is held at 0.53 W/(m K).", "By the fitted force constants, the lowest optical mode at Γ is 47 cm⁻¹, moving the atoms mostly along c, with 92% of its kinetic energy on Bi; and the lowest mode of the waves that double the cell, at q = (1/2, 0, 0), is 31 cm⁻¹, moving the atoms mostly along b, with 73% of its kinetic energy on Bi and 20% on O. Under 40 cm⁻¹ the fit can be off by tens of cm⁻¹, and can hide a weak instability. A mode can be low because its atoms are heavy, so these shares needn't show which atom is held most loosely.", "A separate calculation of its harmonic spectrum, by frozen waves, found no imaginary mode at its own wavevectors.", "The remaining notes are on the crystal's structure and ground state.", "Without spin–orbit coupling, a wide gap in r²SCAN of an oxide of Bi is typically within about 10% of the measured edge of absorption."]}, "run_times": {"this_property": ["Drawing of randomly displaced supercells: 8 s on 4 vCPUs (AMD EPYC).", "r²SCAN single point, 74 runs: from 11 s (120 atoms, 3 k-points) to 46 s (200 atoms, 4 k-points) on 16 vCPUs, summing to 29 min.", "r²SCAN DFPT permittivity and Born charges with their ground state (40 atoms, 30 k-points, further k-points of its own for the field's response): 37 s on 16 vCPUs (AMD EPYC).", "phono3py and FourPhonon, phonon Boltzmann transport with three-phonon scattering and randomly sampled four-phonon processes, after a fit of force constants to given forces (40 atoms, 105 three-phonon q-points): 20 min on 16 vCPUs (AMD EPYC).", "Together these used 13 vCPU-hours."]}}